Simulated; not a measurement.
{"formula": "C18H20N2Se2", "space_group": "P-1", "property": "electric field gradients and quadrupole couplings", "method": {"name": "r²SCAN+rVV10", "program": "dft", "known_error": "In our tests on 74 crystals, 83 quadrupole couplings of various elements lay typically 10% from the measured ones, and within 25% four times in five, though small ones can be far off."}, "notes": ["The gradients are for atoms at rest. Vzz is the tensor's principal value of largest size. A coupling is the size of eQVzz/h, for the isotope's tabulated quadrupole moment Q (Stone, IAEA, INDC(NDS)-0833, 2021). A site's number counts its element's sites in the structure's order.", "Our tests had no ²H, and no ¹⁴N in a molecule. Where water or a CH₃, NH₃ or NH₄ group turns, a measured coupling is an average, and can be far smaller.", "The remaining notes are on the crystal's structure and ground state.", "In a crystal of molecules, the gap in r²SCAN+rVV10 was typically 35 to 45% narrower than by G₀W₀ in our tests."], "values": {"sites": {"C1": {"Vzz_1e21_V_per_m2": 2.03, "asymmetry": 0.35}, "C2": {"Vzz_1e21_V_per_m2": -2.48, "asymmetry": 0.5}, "C3": {"Vzz_1e21_V_per_m2": 3.04, "asymmetry": 0.27}, "C4": {"Vzz_1e21_V_per_m2": 2.0, "asymmetry": 0.23}, "C5": {"Vzz_1e21_V_per_m2": 3.21, "asymmetry": 0.19}, "C6": {"Vzz_1e21_V_per_m2": 2.45, "asymmetry": 0.21}, "C7": {"Vzz_1e21_V_per_m2": 2.82, "asymmetry": 0.03}, "C8": {"Vzz_1e21_V_per_m2": 3.06, "asymmetry": 0.2}, "C9": {"Vzz_1e21_V_per_m2": 2.07, "asymmetry": 0.55}, "H1": {"Vzz_1e21_V_per_m2": 2.85, "asymmetry": 0.07, "isotope": "2H", "quadrupole_coupling_size_MHz": 0.197, "highest_NQR_line_MHz": 0.151}, "H2": {"Vzz_1e21_V_per_m2": 2.89, "asymmetry": 0.03, "isotope": "2H", "quadrupole_coupling_size_MHz": 0.199, "highest_NQR_line_MHz": 0.151}, "H3": {"Vzz_1e21_V_per_m2": 2.81, "asymmetry": 0.01, "isotope": "2H", "quadrupole_coupling_size_MHz": 0.194, "highest_NQR_line_MHz": 0.146}, "H4": {"Vzz_1e21_V_per_m2": 2.62, "asymmetry": 0.03, "isotope": "2H", "quadrupole_coupling_size_MHz": 0.181, "highest_NQR_line_MHz": 0.137}, "H5": {"Vzz_1e21_V_per_m2": 2.57, "asymmetry": 0.08, "isotope": "2H", "quadrupole_coupling_size_MHz": 0.177, "highest_NQR_line_MHz": 0.137}, "H6": {"Vzz_1e21_V_per_m2": 2.74, "asymmetry": 0.01, "isotope": "2H", "quadrupole_coupling_size_MHz": 0.19, "highest_NQR_line_MHz": 0.143}, "H7": {"Vzz_1e21_V_per_m2": 2.93, "asymmetry": 0.08, "isotope": "2H", "quadrupole_coupling_size_MHz": 0.203, "highest_NQR_line_MHz": 0.156}, "H8": {"Vzz_1e21_V_per_m2": 2.9, "asymmetry": 0.06, "isotope": "2H", "quadrupole_coupling_size_MHz": 0.2, "highest_NQR_line_MHz": 0.153}, "H9": {"Vzz_1e21_V_per_m2": 2.83, "asymmetry": 0.07, "isotope": "2H", "quadrupole_coupling_size_MHz": 0.196, "highest_NQR_line_MHz": 0.15}, "H10": {"Vzz_1e21_V_per_m2": 2.59, "asymmetry": 0.05, "isotope": "2H", "quadrupole_coupling_size_MHz": 0.179, "highest_NQR_line_MHz": 0.137}, "N": {"Vzz_1e21_V_per_m2": -8.72, "asymmetry": 0.21, "Vzz_axis": "at 52° to its shortest bond (to C)", "isotope": "14N", "quadrupole_coupling_size_MHz": 4.31, "highest_NQR_line_MHz": 3.46}, "Se": {"Vzz_1e21_V_per_m2": -51.0, "asymmetry": 0.65}}}, "structure": {"cell": {"a": 4.8, "b": 7.13, "c": 12.15, "alpha": 77.32, "beta": 89.15, "gamma": 82.04}, "sites": [["C", "2i", 0.0009, 0.3157, 0.1923], ["C", "2i", 0.1054, 0.8237, 0.7223], ["C", "2i", 0.1198, 0.4895, 0.8243], ["C", "2i", 0.1621, 0.1925, 0.565], ["C", "2i", 0.228, 0.268, 0.1186], ["C", "2i", 0.3298, 0.7631, 0.6582], ["C", "2i", 0.3448, 0.431, 0.7614], ["C", "2i", 0.4491, 0.5696, 0.678], ["C", "2i", 0.4505, 0.9376, 0.9621], ["H", "2i", 0.0305, 0.3829, 0.8879], ["H", "2i", 0.0759, 0.3457, 0.5419], ["H", "2i", 0.1344, 0.1252, 0.4943], ["H", "2i", 0.2584, 0.0154, 0.9165], ["H", "2i", 0.3014, 0.3925, 0.0606], ["H", "2i", 0.3834, 0.1784, 0.5887], ["H", "2i", 0.4165, 0.867, 0.593], ["H", "2i", 0.3738, 0.4723, 0.3722], ["H", "2i", 0.436, 0.2797, 0.7762], ["H", "2i", 0.3979, 0.8009, 0.0148], ["N", "2i", 0.3348, 0.0942, 0.1188], ["Se", "2i", 0.0588, 0.9112, 0.3047]], "relaxed_in": "r²SCAN+rVV10", "starting_structure": "a measured one from the Crystallography Open Database"}, "ground_state": {"method": "r²SCAN+rVV10", "program": "dft", "energy_above_hull_meV_per_atom": 190, "magnetic_order": "none"}, "notes_on_the_results": {"notes": ["By Löwdin's projections, N's p orbital along the axis of Vzz holds 1.57 electrons, and the two across it 1.16 each on average. These counts move charge from anions to cations, so they compare only between sites with like neighbours, and to about 0.03 electron. In our tests such counts followed large changes of a gradient, but not always those of about 10%.", "The remaining notes are on the crystal's structure and ground state.", "Its volume ends 7% smaller than in the measured structure from which it began. The calculation leaves out thermal and zero-point expansion."]}, "run_times": {"this_property": ["r²SCAN+rVV10 single point with electric field gradients (42 atoms, 120 k-points): 18 s on 16 vCPUs (AMD EPYC).", "r²SCAN+rVV10 single point (42 atoms, 120 k-points): 24 s on 16 vCPUs (AMD EPYC).", "Together these used 11 vCPU-minutes."]}}